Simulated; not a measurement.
{"formula": "Fe2As", "space_group": "P4/nmm", "property": "relaxed structure and ground state", "method": {"name": "PBE", "program": "dft", "in_general": "The crystal is relaxed with density functional theory in a plane-wave PAW code, using PBE, a GGA functional, with spin. DFT starts from a learned potential's guess (PET-MAD or PET-OMat) where that lies near the starting structure, and from the starting structure too where the guess goes far. A few collinear magnetic orders are tried wherever a moment survives, and the relaxation keeps the starting symmetry unless such an order lowers it. All this is at 0 K, for perfectly ordered crystals, without zero-point energy, spin–orbit coupling, a Hubbard U or long-range dispersion forces."}, "structure": {"origin_choice": 2, "cell": {"a": 3.626, "c": 5.846}, "sites": [["Fe", "2a", 0.75, 0.25, 0], ["Fe", "2c", 0.25, 0.25, 0.3267], ["As", "2c", 0.25, 0.25, 0.7337]], "relaxed_in": "PBE", "starting_structure": "a measured one from the Crystallography Open Database", "before_relaxation": {"space_group": "P4/nmm", "origin_choice": 2, "cell": {"a": 3.627, "c": 5.973}, "sites": [["Fe", "2a", 0.75, 0.25, 0], ["Fe", "2c", 0.25, 0.25, 0.33], ["As", "2c", 0.25, 0.25, 0.735]]}}, "values": {"volume_Å3_per_atom": 12.81, "density_g_per_cm3": 8.06, "formation_energy_eV_per_atom": -0.063, "band_gap_eV": 0.0, "magnetic_order": "antiferromagnetic", "net_spin_moment_μB_per_formula_unit": 0.0, "largest_atomic_spin_moment_μB": 2.23}, "measured": ["Measured at an unlisted temperature: a = 3.627 Å and c = 5.973 Å (Arkiv foer Kemi, Mineralogi och Geologi, B 12, 1, 1935; COD 1011298). Cells that old were often given in kX units, and so may be 0.2% too short. The relaxed volume is 2.2% smaller. In the measured cell, the relaxed fractional coordinates put every atom within 0.02 Å of its measured place."], "notes_on_the_results": {"notes": ["Relaxed Fe₂As: space group P4/nmm, 6 atoms in the primitive cell, 12.81 Å³ per atom, 8.06 g/cm³", "Neighbours: Fe1 has 4 As at 2.39 Å and 8 Fe (4 at 2.56 and 4 at 2.63 Å) [FeAs₄ tetrahedron, angles 99 to 115°]. Fe2 has 5 As (1 at 2.38 and 4 at 2.59 Å) and 4 Fe at 2.63 Å. As has 9 Fe (1 at 2.38, 4 at 2.39 and 4 at 2.59 Å).", "DFT ends in this structure both from the starting structure and from a learned potential's guess.", "Formation energy: −0.063 eV per atom, from ferromagnetic bcc Fe (space group Im-3m) and grey As (space group R-3m).", "Magnetism: antiferromagnetic, with no net moment. Spins are parallel out to 2.63 Å, and opposed in all of the Fe2–Fe2 pairs at 3.27 Å and in none of the Fe1–Fe1 pairs at 3.63 Å. The spins form (001) layers 2.0 Å apart, three up and three down. The moments within atomic spheres, whose radii are about 0.4 of each atom's shortest bond and so grow with it, are Fe1 ±1.21, Fe2 ±2.23 μB.", "This is the lowest state found from 19 collinear starts. On the structure relaxed from parallel spins, rougher runs with fewer k-points give the states these energies in meV per Fe, by the share of pairs that are opposed: parallel, 0; this order (none of Fe1–Fe2 at 2.59 Å, all of Fe2–Fe2 at 3.36 Å, all of Fe1–Fe1 at 5.78 Å and none at 5.80 Å), +0.5; 1/4 of Fe1–Fe2 at 2.59 Å, half of Fe2–Fe2 at 3.36 Å, all of Fe1–Fe1 at 5.78 Å and half at 5.80 Å, +45. With each relaxed and with the full k-points, this state lies 4.3 meV per Fe below parallel spins. The list leaves out further states, from +50 up.", "Band gap (PBE): none, so it is a metal. The density of states at the Fermi level, averaged over about 0.1 eV, is 1.02 per eV per atom."]}, "run_times": {"this_calculation": ["PBE single point, 22 runs: from 5 s (6 atoms, 384 k-points, spin-polarised, light settings) to 50 s (12 atoms, 192 k-points, spin-polarised, light settings) on 4 vCPUs, summing to 6.3 min.", "PBE relaxation, 3 runs (6 atoms, spin-polarised): from 12 s (192 k-points, 6 steps) to 28 s (392 k-points, 9 steps) on 4 vCPUs (Intel Xeon), summing to 62 s.", "PBE relaxation, 3 runs (12 atoms, spin-polarised): from 6 s (256 k-points, 6 steps) to 51 s (250 k-points, 12 steps) on 16 vCPUs (AMD EPYC), summing to 66 s.", "PBE single point, 7 runs (spin-polarised, light settings): from 14 s to 2.6 min (both of those: 6 atoms, 384 k-points) on 4 vCPUs (Intel Xeon), summing to 5.8 min.", "PBE single point, 2 runs (spin-polarised, light settings): 29 s (6 atoms, 384 k-points) and 90 s (12 atoms, 250 k-points) on 16 vCPUs (AMD EPYC).", "PBE single point, with its SCF unconverged (12 atoms, 250 k-points, spin-polarised, light settings): 3.9 min on 4 vCPUs (Intel Xeon).", "PBE single point with band energies (12 atoms, 588 k-points, bands at 149 k-points, spin-polarised): 11 s on 16 vCPUs (AMD EPYC).", "Together these used 2.0 vCPU-hours."]}}